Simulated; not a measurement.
{"formula": "Bi6AuO12", "space_group": "R-3", "property": "orbital make-up of the electronic states", "method": {"name": "r²SCAN, with Löwdin's projections of the states", "program": "our DFT code", "known_error": "In our tests on 61 crystals, our DFT code and VASP agreed within 0.05 eV on a centre and 1 point on a share nine times in ten, but another choice of orbitals often changes a share by 10 to 60% of itself, and typically moves a centre by 0.1 eV, or by 0.3 for an early metal's d and 0.7 for a metal's p."}, "notes": ["Our DFT code projects the states on free atoms' orbitals, made orthogonal by Löwdin's method, and our own script averages over energy, so counts and shares are approximate.", "A shell's centre is the mean energy of the middle 80% of its filled states, over all its element's atoms, and its marks are the means around their 10% and 90% points. Its count includes its share of the bonds, so a formally empty shell has one too.", "What a shell has below the lowest energy that is counted, as in the 2s bands of N, O and F, is left out, so its count can be short.", "Energies are from the Fermi level, and states are counted down to −12 eV, or −17 for Bi 6s. A shell may have gaps between its marks, so its centre is a mean and needn't be a level. Weight in a distant band can pull a mark far out, and the centre too.", "Densities of states are of both spins, and are converged to about 5%, except beside narrow peaks and in dips. Those at the Fermi level are averaged over about 0.1 eV, so beside a steep edge they take in its tail.", "The rest of the states lies in shells that aren't named, such as most elements' outer s, or in no orbital, as between the atoms. Most metals' empty p shells aren't projected on, so their neighbours' counts and shares take in part of that weight.", "These states are calculated without spin–orbit coupling, which would split Au 5d and Bi 6p.", "The remaining notes are on the crystal's structure and ground state.", "Without a U, r²SCAN can turn an insulating oxide or halide with moments into a metal.", "r²SCAN can give a metal moments that are too large, or that the real one lacks, and can choose the wrong order."], "values": {"filled_shells": {"Bi 6s": {"electrons_per_atom": 1.7, "centre_eV": -8.28, "lower_mark_eV": -10.2, "upper_mark_eV": -0.6}, "Bi 6p": {"electrons_per_atom": 1.3, "centre_eV": -3.76, "lower_mark_eV": -5.7, "upper_mark_eV": -1.7}, "Au 5d": {"electrons_per_atom": 8.2, "centre_eV": -5.59, "lower_mark_eV": -6.8, "upper_mark_eV": -1.8}, "O 2p": {"electrons_per_atom": 5.0, "centre_eV": -2.71, "lower_mark_eV": -6.2, "upper_mark_eV": -0.7}}, "states_at_the_fermi_level_per_eV_per_atom": 0.47, "mean_states_per_eV_per_atom_in_ranges_from_the_fermi_level": {"−1.5 to 0 eV": 0.6, "−0.3 to 0 eV": 0.73, "0 to 0.3 eV": 0.17, "0 to 1.5 eV": 0.08}, "shares_at_the_fermi_level_percent": {"O 2p": 71, "Bi 6s": 16, "Au 5d": 6, "Bi 6p": 5, "the rest": 2}, "states_at_the_fermi_level_per_eV_per_atom_of_its_element": {"Bi 6s": 0.24, "Bi 6p": 0.071, "Au 5d": 0.49, "O 2p": 0.53}}, "structure": {"cell": {"a": 10.279, "c": 9.402}, "sites": [["Bi", "18f", 0.0487, 0.2449, 0.6586], ["Au", "3a", 0, 0, 0], ["O", "18f", 0.0392, 0.2058, 0.3895], ["O", "18f", 0.0471, 0.1855, 0.8856]], "relaxed_in": "r²SCAN", "starting_structure": "a calculated one from the Alexandria database"}, "ground_state": {"method": "r²SCAN", "program": "our DFT code", "energy_above_hull_meV_per_atom": 103, "magnetic_order": "ferromagnetic"}, "notes_on_the_results": {"notes": ["Within 1.5 eV of the Fermi level the density of states, per eV and atom and averaged over about 0.1 eV, is highest (1.36) at the lower end of that range. Unaveraged, it is under 0.002, as in a gap or a very light band, from about +0.12 to +1.22 eV.", "The remaining notes are on the crystal's structure and ground state.", "The ground state's Fermi level lies about 0.1 eV below a gap of about 1.1 eV, with 1 hole between them for every 19 atoms."]}, "run_times": {"this_property": ["Our DFT code, r²SCAN single point with density of states (19 atoms, 6×6×6 k-mesh, 10×10×10 k-mesh for the density of states, spin-polarised): 62 s on 16 vCPUs (AMD EPYC)."]}}